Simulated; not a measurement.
{"formula": "CoRh2O4", "space_group": "Fd-3m", "property": "magnetic ground state among collinear orders", "method": {"name": "r²SCAN+U (U = 2.3 eV on Co)", "program": "dft", "known_error": "On oxides and halides with a U in our tests, it told rightly whether a magnet has a net moment or is an antiferromagnet in 158 of 184, missed measured ordered moments by 0.3 μB on average, and gave an order to 10 of 11 that really have none."}, "notes": ["The moments are spins alone, and a site's is that within a sphere whose radius is about 0.4 of its atom's shortest bond.", "In our tests on oxides, the gap in r²SCAN with a U missed measured ones by 0.5 eV on average, and was about as often too wide as too narrow."], "caution": "Some of these results are doubtful; see the notes after them.", "values": {"magnetic_order": "antiferromagnetic", "kind_of_order_is_decided_in_this_method": true, "net_moment_μB_per_formula_unit": 0.0, "site_moments_μB": {"Co": [2.48, -2.48], "O": [0.03, -0.03]}, "list_of_orders": [{"order": "the ground state's order (spins opposed in all of the Co–Co pairs at 3.69 Å)", "energy_meV_per_magnetic_atom": -6.0}, {"order": "spins opposed in 3/4 of the Co–Co pairs at 3.69 Å", "energy_meV_per_magnetic_atom": -3.2}, {"order": "spins opposed in half of the Co–Co pairs at 3.69 Å", "energy_meV_per_magnetic_atom": -2.5}, {"order": "spins opposed in 1/4 of the Co–Co pairs at 3.69 Å", "energy_meV_per_magnetic_atom": -0.1}, {"order": "parallel spins", "energy_meV_per_magnetic_atom": 0}]}, "structure": {"origin_choice": 2, "cell": {"a": 8.528}, "sites": [["Co", "8a", 0.125, 0.125, 0.125], ["Rh", "16d", 0.5, 0.5, 0.5], ["O", "32e", 0.26, 0.26, 0.26]], "relaxed_in": "r²SCAN+U (U = 2.3 eV on Co)", "starting_structure": "a calculated one from the Materials Project"}, "measured": ["The measured magnetic order of its Co atoms is antiferromagnetic, with two opposed sublattices, k = (0, 0, 0), at 4 K, by neutron diffraction, on a powder (Ge et al., arXiv:1706.05881, 2017).", "The measured ordered moment of its Co atoms is 3.11 μB, at 4 K, by neutron diffraction, on a powder (Ge et al., arXiv:1706.05881, 2017).", "A real order can be non-collinear, or repeat over a longer distance than any of the few arrangements that are calculated.", "An ordered moment that is measured by neutrons includes the orbital part, and in an antiferromagnet is lowered by zero-point fluctuations of the spins, while a calculated one is the spin within a sphere."], "ground_state": {"method": "r²SCAN+U", "program": "dft", "energy_above_hull_meV_per_atom": 0}, "notes_on_the_results": {"notes": ["By their coarse meshes of k-points, the list's energies can be several meV off.", "Spins are opposed in all of the Co–Co pairs at 3.69 Å. The spins form alternating (100) layers, 2.1 Å apart.", "This is the lowest state found from six collinear starts. The list's distances and energies, per Co, are from rougher runs with fewer k-points, on the structure relaxed from parallel spins. With the full k-points, and relaxed only where that promised a gain, this state lies 6.2 meV per Co below parallel spins. The list leaves out the state without moments, which lies at +3514.", "The electrons with a U may settle in several states, and this is the lowest that a search found in this cell."]}}